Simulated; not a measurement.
{"formula": "CrSi2", "space_group": "P6_222", "property": "point defect", "of": {"defect": "Cr vacancy"}, "method": {"name": "HSE06 supercell at one k-point, with the atoms held where r²SCAN left them after a search in PBEsol, and corrected for its size", "program": "VASP 6.6.1, with our DFT code for the band gap and the permittivities, and pydefect 0.10.1 for the correction", "known_error": "This sort of defect wasn't checked systematically, but donors' levels deeper than 0.1 eV were 0.3 eV from measured ones on average, and anion vacancies' 0.5 eV."}, "notes": ["Charges from +2 to −4 were calculated, in a supercell of 72 atoms whose images lie 9.9 Å apart. There, at one mean-value k-point, away from Γ, VASP relaxed 16 defect structures with PBEsol, and then, with r²SCAN, the best at each charge that the defect held. A relaxation stops, often at its first step in the second functional, once it is predicted to gain under 4 meV more in the first or 8 meV in the second, and that gain is counted. One that runs out of steps may have up to 50 meV left. The size correction (after Kumagai and Oba) uses a static permittivity of 49 to 56 by axis.", "VASP then ran HSE06 on six of the defect's structures and on the perfect cell, with the atoms held. Those are the states that were stable in r²SCAN or might become so, and the hybrid hasn't tested any other charge. The valence-band top is the perfect cell's highest level, moved by r²SCAN's step from its k-point to the true top, and the gap of 1.4 eV is HSE06's by our DFT code.", "The remaining notes are on the crystal's structure and ground state.", "A real form can lie above another if it is made at high pressure or temperature. DFT can also misrank two forms, as r²SCAN puts rutile above anatase, and hcp Co above bcc.", "r²SCAN puts the magnetic metals Cr, Fe and Co too low in energy beside many of their compounds, so one that has been made can seem unstable, most of all where that element is among its competing phases.", "In an intermetallic compound, boride, carbide or silicide of a transition metal, the gap in r²SCAN can be too wide as well as too narrow."], "caution": "Some of these results are doubtful; see the notes after them.", "structure": {"cell": {"a": 4.365, "c": 6.314}, "sites": [["Cr", "3c", 0.5, 0, 0], ["Si", "6i", 0.1662, 0.3324, 0]], "relaxed_in": "r²SCAN", "starting_structure": "a measured one from the Crystallography Open Database"}, "values": {"host_band_gap_eV": 1.38, "stable_charges": null, "transition_levels": [{"charges": "0/-3", "above_valence_band_eV": null, "below_conduction_band_eV": null}]}, "ground_state": {"method": "r²SCAN", "program": "our DFT code", "energy_above_hull_meV_per_atom": 21, "magnetic_order": "none"}, "notes_on_the_results": {"notes": ["A carrier is widely spread in the hybrid. In so small a cell its exchange with itself and the size correction then make its level too deep, so that isn't settled.", "A charge of +1 or −4 isn't counted, since its last carriers are probably the band's own, which only so small a cell holds near the defect.", "As the Fermi level rises through the gap, the defect's charge seems to go from +1 to 0, then −3, then −4. (+1/0) isn't settled, and came out 0.21 eV above the valence-band top and 1.17 eV below the conduction-band bottom. (0/−3) isn't settled: at a charge of −1, its hole might trap itself in so polar a crystal, and no distortion that would trap it was calculated. The charge of 0 may not be stable at all, since the state at a charge of −1 may lie lower. (−3/−4) isn't settled, and came out 1.04 eV above the valence-band top and 0.34 eV below the conduction-band bottom.", "Counting from the valence-band top, the study from r²SCAN's energies, in the same gap, has (0/−2) unsettled at 0.31 eV; (−2/−3) at 0.84 eV. Not all of that study's levels are settled.", "At a charge of 0, its 10 nearest Si (at first 2.45 to 2.52 Å away) move about 0.05 Å inwards. At a charge of +1, with one unpaired electron and 52% of the atoms' spin on four Cr, its 10 nearest Si (at first 2.45 to 2.52 Å away) move about 0.05 Å inwards. At a charge of −3, with one unpaired electron and 46% of the atoms' spin on two Cr, its 10 nearest Si (at first 2.45 to 2.52 Å away) move about 0.1 Å inwards. At a charge of −4, its 10 nearest Si (at first 2.45 to 2.52 Å away) move about 0.1 Å inwards.", "At a charge of +1 a carrier has a wide orbital, which in so small a cell gains up to 0.16 eV too much by exchange with itself, so it may be bound that much less.", "These further numbers aren't settled. By HSE06's own states, at +2, +1, 0, −2, −3 and −4, (0/−3) lies 0.67 eV above the valence-band top.", "The remaining notes are on the crystal's structure and ground state.", "The crystal lies 21 meV per atom above another structure of this formula, one from the Materials Project in space group I4/mmm."]}, "run_times": {"this_property": ["Our DFT code, r²SCAN single point (9 atoms, 108 k-points): 5 s on 4 vCPUs (AMD EPYC).", "Our DFT code, HSE06 single point with band energies (9 atoms, 180 k-points, bands at 2 k-points): 39 s on 16 vCPUs (AMD EPYC).", "Our DFT code, r²SCAN single point with band energies (9 atoms, 245 k-points, bands at 4 k-points): 5 s on 4 vCPUs (AMD EPYC).", "Our DFT code, r²SCAN DFPT Γ-point phonons, permittivity and Born charges with their ground state (9 atoms, 486 k-points, 486-point k-mesh for the density and further k-points of its own for the field's response): 30 s on 16 vCPUs (AMD EPYC).", "pydefect, finite-size charge corrections, 25 runs: 2 to 3 s each on 4 vCPUs (AMD EPYC), summing to 55 s.", "Its runs, timed or not, include those on the perfect crystal, and the semilocal search for the defect's structures."]}}